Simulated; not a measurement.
{"formula": "CaGe4O9", "space_group": "C2", "property": "point defect", "of": {"defect": "Ca on Ge's site", "site": ["Ge", "4c", 0.2249, 0.286, 0.3173]}, "method": {"name": "HSE06 supercell at one k-point, with the atoms held where r²SCAN left them after a search in PBEsol, and corrected for its size", "program": "VASP 6.6.1, with our DFT code for the band gap and the permittivities, and pydefect 0.10.1 for the correction", "known_error": "This sort of defect wasn't checked systematically, but donors' levels deeper than 0.1 eV were 0.3 eV from measured ones on average, and anion vacancies' 0.5 eV."}, "notes": ["Each charge's spin was chosen at a k-point that splits degenerate levels, and in PBEsol unless another came close there, so a higher one may be the true one. Only the nearest neighbours are listed, so longer bonds may be left out.", "The remaining notes are on the crystal's structure and ground state.", "The gap in r²SCAN is typically 20 to 30% too narrow, by our tests."], "caution": "Some of these results are doubtful; see the notes after them.", "values": {"host_band_gap_eV": 5.17, "stable_charges": [2, 1, -1, -2], "transition_levels": [{"charges": "+2/+1", "above_valence_band_eV": 1.0, "below_conduction_band_eV": 4.16}, {"charges": "+1/-1", "above_valence_band_eV": 1.76, "below_conduction_band_eV": 3.41}, {"charges": "-1/-2", "above_valence_band_eV": 1.91, "below_conduction_band_eV": 3.26}]}, "structure": {"cell": {"a": 7.208, "b": 11.119, "c": 4.715, "beta": 116.13}, "sites": [["Ca", "2a", 0, 0, 0], ["Ge", "2a", 0, 0.6865, 0], ["Ge", "2b", 0, 0.5105, 0.5], ["Ge", "4c", 0.2249, 0.286, 0.3173], ["O", "2a", 0, 0.2295, 0], ["O", "4c", 0.1051, 0.8168, 0.8467], ["O", "4c", 0.1441, 0.5718, 0.8755], ["O", "4c", 0.2017, 0.4211, 0.4918], ["O", "4c", 0.2218, 0.6731, 0.4023]], "relaxed_in": "r²SCAN", "starting_structure": "a calculated one from the Open Quantum Materials Database"}, "ground_state": {"method": "r²SCAN", "program": "our DFT code", "energy_above_hull_meV_per_atom": 27, "magnetic_order": "none"}, "notes_on_the_results": {"notes": ["Charges from +2 to −2 were calculated, in a supercell of 70 atoms whose images lie 10.1 Å apart. There, at one mean-value k-point, away from Γ, VASP relaxed 24 defect structures with PBEsol, and then, with r²SCAN, the best at each charge that the defect held. A relaxation stops, often at its first step in the second functional, once it is predicted to gain under 4 meV more in the first or 8 meV in the second, and that gain is counted. One that runs out of steps may have up to 50 meV left. The size correction (after Kumagai and Oba) uses a static permittivity of 11.2 to 12.0 by axis. Of three sites it is on the one that is lowest at a charge of −2, by 0.11 and 0.81 eV in PBEsol. Its other charges were started only there, and on another site its levels may differ.", "VASP then ran HSE06 on five of the defect's structures and on the perfect cell, with the atoms held. Those are the states that were stable in r²SCAN or might become so, and the hybrid hasn't tested any other charge. The valence-band top is the perfect cell's highest level, moved by r²SCAN's step from its k-point to the true top, and the gap of 5.2 eV is HSE06's by our DFT code.", "As the Fermi level rises through the gap, the defect's charge goes from +2 to +1, then −1, then −2. (+2/+1) lies 1.00 eV above the valence-band top and 4.16 eV below the conduction-band bottom. (+1/−1) lies 1.76 eV above the valence-band top and 3.41 eV below the conduction-band bottom. It takes more than one electron at once (negative U), and there the charge 0 lies 0.44 eV higher. (−1/−2) lies 1.91 eV above the valence-band top and 3.26 eV below the conduction-band bottom.", "Counting from the valence-band top, the study from r²SCAN's energies, in the same gap, has (+2/+1) at 1.13 eV; (+1/−1) at 1.74 eV; (−1/−2) at 2.08 eV.", "At a charge of −2, it has 4 O at 2.09 to 2.13 Å, where Ge had 4 O at 1.74 to 1.77 Å. At a charge of −1, with one unpaired electron and 83% of the atoms' spin on one O, it has 4 O at 2.14 to 2.52 Å, where Ge had 4 O at 1.74 to 1.77 Å (of which 1 O is now 3.05 Å away), and lies 1.4 Å off the site. At a charge of +1, with one unpaired electron and 77% of the atoms' spin on one O, it has 6 O at 2.18 to 2.61 Å, where Ge had 4 O at 1.74 to 1.77 Å, and lies 0.7 Å off the site, and one O atom has moved 1.3 Å away from the defect's site, and two O have formed a bond of 1.48 Å. At a charge of +2, with two unpaired electrons and 76% of the atoms' spin on two O, it has 6 O at 2.17 to 2.57 Å, where Ge had 4 O at 1.74 to 1.77 Å, and lies 0.7 Å off the site, and one O atom has moved 1.3 Å away from the defect's site, and two O have formed a bond of 1.47 Å.", "At a charge of +1, HSE06 leaves a force of 1.1 eV/Å, net of any in the perfect cell, on an atom, so that state might gain up to some tenths of an eV by relaxing.", "In the study in r²SCAN, the last hole at a charge of +2 is bound hardly more deeply, if at all, than one that traps itself in the perfect crystal, which gains 1.00 eV with its self-interaction avoided. So it may belong or pass to the host, and that charge may not be stable. HSE06 often makes so wide a gap too narrow, by a few tenths of an eV or, in the widest, by over 2 eV, so levels may lie further from one edge or both than is given, and one just inside the true gap may be missed."]}, "run_times": {"this_property": ["Our DFT code, r²SCAN single point (14 atoms, 60 k-points): 13 s on 4 vCPUs (AMD EPYC).", "Our DFT code, HSE06 single point with band energies (14 atoms, 36 k-points, bands at 3 k-points): 48 s on 16 vCPUs (AMD EPYC).", "Our DFT code, r²SCAN single point with band energies (14 atoms, 105 k-points, bands at 4 k-points): 20 s on 4 vCPUs (AMD EPYC).", "Our DFT code, r²SCAN DFPT Γ-point phonons, permittivity and Born charges with their ground state (14 atoms, 60 k-points, further k-points of its own for the field's response): 36 s on 16 vCPUs (AMD EPYC).", "pydefect, finite-size charge corrections, 28 runs: 2 to 3 s each on 4 vCPUs (AMD EPYC), summing to 66 s.", "Its runs, timed or not, include those on the perfect crystal, and the semilocal search for the defect's structures."]}}